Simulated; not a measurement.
{"formula": "Ni2HfGa", "space_group": "Fm-3m", "property": "surface energy and work function", "of": {"face": "(1 0 0)", "terminations": ["2 Ni, with HfGa at 1.51 Å beneath it as cut", "HfGa, with 2 Ni at 1.51 Å beneath it as cut"]}, "method": {"name": "r²SCAN on a slab", "program": "dft", "known_error": "In our r²SCAN tests, work functions were 0.2 eV too low on average and up to 0.7 (37 faces of 16 crystals), and five elements' mean surface energies within 21% of measurement; compounds' are untested."}, "notes": ["The slab has no spin, so any moment that Ni would take up at the face is left out.", "The surface stress is rough: in our test on one face of a metal, it went from 0.8 to 1.9 N/m with the mesh and the thickness.", "The cut breaks 22.0 Ni–Ga (2.61 Å), 22.0 Ni–Hf (2.61 Å), 11.0 Hf–Ga (3.01 Å) and 11.0 Ni–Ni (3.01 Å) bonds per nm², for the two new faces together.", "The slab's two sides differ, so its energy and stress are their means, and any pair of numbers is in the order of the terminations.", "The slab is bare and stoichiometric. A learned potential (PET-OMat) chose its cut and starting positions, from which r²SCAN relaxed it, with its middle held. A reconstruction may have been missed, and no other thickness was tried.", "The values leave out spin–orbit coupling.", "The remaining notes are on the crystal's structure and ground state.", "A real form can lie above another if it is made at high pressure or temperature. DFT can also misrank two forms, as r²SCAN puts rutile above anatase, and hcp Co above bcc."], "values": {"mean_surface_energy_J_per_m2": 2.28, "work_function_eV": [4.53, 3.85], "mean_tensile_surface_stress_averaged_over_directions_N_per_m": 3.4, "outer_atoms_move_out_from_slab_middle_A": [{"Ni": -0.13}, {"Hf": 0.01, "Ga": -0.04}]}, "structure": {"cell": {"a": 6.024}, "sites": [["Ni", "8c", 0.25, 0.25, 0.25], ["Hf", "4a", 0, 0, 0], ["Ga", "4b", 0.5, 0.5, 0.5]], "relaxed_in": "r²SCAN", "starting_structure": "a measured one from the Crystallography Open Database", "slab": {"atoms": 20, "thickness_A": 15.1, "surface_cell": {"a": 4.26, "b": 4.26, "gamma": 90.0}}}, "ground_state": {"method": "r²SCAN", "program": "dft", "energy_above_hull_meV_per_atom": 56, "magnetic_order": "none"}, "notes_on_the_results": {"notes": ["Another cut of this face gives 2.3 J/m².", "The remaining notes are on the crystal's structure and ground state.", "The crystal lies 56 meV per atom above another structure of this formula, one from Alexandria in space group P6_3/mmc."]}, "run_times": {"this_property": ["The learned potential PET-OMat, first guess at the structure, which DFT may not use (4 atoms): 13 s on 4 vCPUs (AMD EPYC).", "The learned potential PET-OMat, screening and relaxations of candidate slabs, 3 runs (at most 112 atoms): from 37 s (1 face) to 2.5 min (8 faces) on 16 vCPUs (AMD EPYC), summing to 4.1 min.", "r²SCAN relaxation in a fixed cell, 5 runs (cell with vacuum): from 23 s (16 atoms, 81 k-points, 5 steps) to 71 s (40 atoms, 45 k-points, 5 steps) on 16 vCPUs (AMD EPYC), summing to 3.6 min.", "r²SCAN single point, 6 runs: from 29 s (20 atoms, 169 k-points, cell with vacuum) to 2.2 min (40 atoms, 91 k-points, cell with vacuum) on 16 vCPUs (AMD EPYC), summing to 6.6 min.", "r²SCAN single point, 4 runs: from 37 s (4 atoms, 3,211 k-points) to 76 s (4 atoms, 3,627 k-points) on 4 vCPUs (AMD EPYC), summing to 3.8 min.", "Together these used 4.1 vCPU-hours.", "These runs were for 5 cuts of its faces together."]}}